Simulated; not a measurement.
{"formula": "V10Ge3Si3", "space_group": "Fmm2", "property": "electric field gradients and quadrupole couplings", "method": {"name": "r²SCAN", "program": "dft", "known_error": "In our tests on 74 crystals, none a known magnet or with a U, 83 quadrupole couplings lay typically 10% from the measured ones, but small ones can be far off, and in four salts with nearly degenerate d orbitals Fe's Mössbauer splittings were mostly 1.6 to 3 times too large."}, "notes": ["The gradients are for atoms at rest. Vzz is the tensor's principal value of largest size. A coupling is the size of eQVzz/h, for the isotope's tabulated quadrupole moment Q (Stone, IAEA, INDC(NDS)-0833, 2021). A site's number counts its element's sites in the structure's order.", "The gradients are those of the magnetic state, whose order, uneven filling of the orbitals or slight distortion can give a site a gradient or an asymmetry that the structure's symmetry forbids. Where it makes a site's atoms differ, the largest is given. An NQR line leaves out the hyperfine field of that order, which would split it."], "caution": "The crystal's structure or ground state is in some doubt; see the notes after the results.", "structure": {"cell": {"a": 4.781, "b": 13.345, "c": 13.398}, "sites": [["V", "8c", 0, 0.0977, 0], ["V", "8c", 0, 0.098, 0.3444], ["V", "8c", 0, 0.1737, 0.5745], ["V", "8c", 0, 0.1756, 0.7674], ["V", "8d", 0.248, 0, 0.1688], ["Ge", "4a", 0, 0, 0.8361], ["Ge", "8b", 0.25, 0.25, 0.4214], ["Si", "4a", 0, 0, 0.5057], ["Si", "8c", 0, 0.165, 0.1715]], "relaxed_in": "r²SCAN", "starting_structure": "a calculated one from the Materials Project"}, "values": {"sites": {"V1": {"Vzz_1e21_V_per_m2": -1.18, "asymmetry": 0.57, "Vzz_axis": "towards a neighbouring V", "isotope": "51V", "quadrupole_coupling_size_MHz": 1.49, "highest_NQR_line_MHz": 0.308}, "V2": {"Vzz_1e21_V_per_m2": -1.68, "asymmetry": 0.13, "Vzz_axis": "at 56° to its shortest bond (to Si)", "isotope": "51V", "quadrupole_coupling_size_MHz": 2.11, "highest_NQR_line_MHz": 0.451}, "V3": {"Vzz_1e21_V_per_m2": -1.31, "asymmetry": 0.38, "Vzz_axis": "towards a neighbouring V", "isotope": "51V", "quadrupole_coupling_size_MHz": 1.64, "highest_NQR_line_MHz": 0.347}, "V4": {"Vzz_1e21_V_per_m2": -1.29, "asymmetry": 0.65, "Vzz_axis": "at 47° to its shortest bond (to Si)", "isotope": "51V", "quadrupole_coupling_size_MHz": 1.63, "highest_NQR_line_MHz": 0.333}, "V5": {"Vzz_1e21_V_per_m2": -3.95, "asymmetry": 0.11, "Vzz_axis": "along a (towards a neighbouring V)", "isotope": "51V", "quadrupole_coupling_size_MHz": 4.97, "highest_NQR_line_MHz": 1.06}, "Ge1": {"Vzz_1e21_V_per_m2": 6.78, "asymmetry": 0.23, "isotope": "73Ge", "quadrupole_coupling_size_MHz": 32.1, "highest_NQR_line_MHz": 5.33}, "Ge2": {"Vzz_1e21_V_per_m2": 8.01, "asymmetry": 0.01, "isotope": "73Ge", "quadrupole_coupling_size_MHz": 38.0, "highest_NQR_line_MHz": 6.32}, "Si1": {"Vzz_1e21_V_per_m2": 2.91, "asymmetry": 0.41}, "Si2": {"Vzz_1e21_V_per_m2": 3.12, "asymmetry": 0.29}}}, "ground_state": {"method": "r²SCAN", "program": "dft", "energy_above_hull_meV_per_atom": 37, "magnetic_order": "antiferromagnetic"}, "notes_on_the_results": {"notes": ["By Löwdin's projections, V2's d orbitals hold 4.04 electrons, and dxy + dx²−y² − (dxz + dyz)/2 − dz² is −0.08, with z along the axis of Vzz; V3's d orbitals hold 4.04 electrons, and dxy + dx²−y² − (dxz + dyz)/2 − dz² is −0.09, with z along the axis of Vzz; V5's d orbitals hold 4.04 electrons, and dxy + dx²−y² − (dxz + dyz)/2 − dz² is −0.27, with z along the axis of Vzz. These counts move charge from anions to cations, so they compare only between sites with like neighbours, and to about 0.03 electron. A positive imbalance makes Vzz more positive, but uneven p orbitals, which aren't counted, often outweigh it.", "At Ge1, Ge2, Si1 and Si2, a coarser mesh of k-points may change the gradient by up to a quarter, or by 0.04 × 10²¹ V/m² where it is small.", "The remaining notes are on the crystal's structure and ground state.", "Learned potentials relaxed some other structures of this formula and put them higher, and DFT didn't calculate them, so one may still be lower.", "Only some starts reach its moments, and DFT often gives such a metal moments that the real one lacks, so this one's may not be real."]}, "run_times": {"this_property": ["r²SCAN single point with electric field gradients, 2 runs (16 atoms, spin-polarised): 5.5 min (648 k-points) and 7.6 min (900 k-points) on 16 vCPUs (AMD EPYC).", "r²SCAN single point (16 atoms, 648 k-points, spin-polarised): 6.3 min on 16 vCPUs (AMD EPYC).", "Together these used 5.2 vCPU-hours."]}}